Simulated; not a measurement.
{"formula": "Cs3PmHo2S6", "space_group": "C2/m", "property": "orbital make-up of the electronic states", "method": {"name": "r²SCAN+rVV10, with Löwdin's projections of the states", "program": "our DFT code", "known_error": "In our tests on 61 crystals, our DFT code and VASP agreed within 0.05 eV on a centre and 1 point on a share nine times in ten, but another choice of orbitals often changes a share by 10 to 60% of itself, and typically moves a centre by 0.1 eV, or by 0.3 for an early metal's d and 0.7 for a metal's p."}, "notes": ["Our DFT code projects the states on free atoms' orbitals, made orthogonal by Löwdin's method, and our own script averages over energy, so counts and shares are approximate.", "A shell's centre is the mean energy of the middle 80% of its filled states, over all its element's atoms, and its marks are the means around their 10% and 90% points. Its count includes its share of the bonds, so a formally empty shell has one too.", "Energies are from the valence-band top, and states are counted down to −17 eV. A shell may have gaps between its marks, so its centre is a mean and needn't be a level. Weight in a distant band can pull a mark far out, and the centre too.", "The shares of the highest filled and the lowest empty state are means over any states that are degenerate with them. Those within 0.3 eV can differ, since a flatter band nearby can outweigh that state.", "The rest of the states lies in shells that aren't named, such as most elements' outer s, or in no orbital, as between the atoms. Most metals' empty p shells aren't projected on, so their neighbours' counts and shares take in part of that weight.", "The empty d shell of Cs isn't projected on, so the other atoms' shares take in part of that weight.", "The d shells of Pm and Ho are wide enough to take in part of the neighbours' states, so their weight in the filled states can be too high.", "These states are calculated without spin–orbit coupling, which would split Cs 5p.", "The remaining notes are on the crystal's structure and ground state.", "Pm and Ho are calculated as trivalent, with their 4f electrons held in the core, so those moments and levels are left out. Their PAW files are pslibrary's, regenerated with an added f projector that was set by agreement with VASP.", "The gap in r²SCAN+rVV10 is usually too narrow, but the 4f levels that are left out, above all Pr's and Tb's, can really lie inside a wide gap, and make the real one narrower still."], "structure": {"cell": {"a": 7.067, "b": 12.241, "c": 8.365, "beta": 106.36}, "sites": [["Cs", "2a", 0, 0, 0], ["Cs", "4g", 0, 0.3349, 0], ["Pm", "2d", 0, 0.5, 0.5], ["Ho", "4h", 0, 0.1668, 0.5], ["S", "4i", 0.2194, 0, 0.6833], ["S", "8j", 0.2323, 0.3291, 0.684]], "relaxed_in": "r²SCAN+rVV10", "starting_structure": "a calculated one from the Alexandria database"}, "values": {"filled_shells": {"Cs 5p": {"electrons_per_atom": 6.0, "centre_eV": -7.97, "lower_mark_eV": -8.6, "upper_mark_eV": -7.6}, "Pm 5d": {"electrons_per_atom": 1.8, "centre_eV": null, "lower_mark_eV": null, "upper_mark_eV": -1.0}, "Ho 5d": {"electrons_per_atom": 1.8, "centre_eV": null, "lower_mark_eV": null, "upper_mark_eV": -1.0}, "S 3p": {"electrons_per_atom": 4.9, "centre_eV": -1.35, "lower_mark_eV": -2.4, "upper_mark_eV": -0.4}}, "shares_within_0.3_eV_of_the_valence_band_top_percent": {"S 3p": 94, "Ho 5d": 1, "Pm 5d": 1, "the rest": 4}, "shares_within_0.3_eV_of_the_conduction_band_bottom_percent": {"Ho 5d": 35, "Pm 5d": 25, "S 3p": 6, "the rest": 34}, "shares_of_the_highest_filled_state_percent": {"S 3p": 98, "the rest": 2}, "shares_of_the_lowest_empty_state_percent": {"Ho 5d": 35, "Pm 5d": 24, "S 3p": 5, "the rest": 36}}, "ground_state": {"method": "r²SCAN+rVV10", "program": "our DFT code", "energy_above_hull_meV_per_atom": 5, "magnetic_order_without_4f_moments": "none"}, "notes_on_the_results": {"notes": ["Part of Pm 5d lies far down, among the s bands, which pull its lower mark down to −11.0 eV, and can pull its centre too, which comes out at −2.69 eV, so neither is given as a value.", "Part of Ho 5d lies far down, among the s bands, which pull its lower mark down to −11.1 eV, and can pull its centre too, which comes out at −2.83 eV, so neither is given as a value.", "The highest energy at which Cs 5p holds most of the states is −7.48 eV, and the next band begins 4.40 eV above that."]}, "run_times": {"this_property": ["Our DFT code, r²SCAN+rVV10 single point with density of states (12 atoms, 75 k-points, 700-point k-mesh for the density of states): 36 s on 16 vCPUs (Intel Xeon)."]}}